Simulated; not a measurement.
{"formula": "ScS0.733P0.267", "space_group": "Fm-3m", "property": "random alloy", "of": {"alloy": "ScS1-xPx", "x": 0.267}, "method": {"name": "r²SCAN on a special quasirandom cell of 60 atoms, at 0 K and without the entropy of mixing", "program": "The DFT code, and icet 4.0 for the arrangement", "known_error": "We have no test on such alloys, and in our tests on eight alloys of two metals, the mixing energy missed the measured or fitted one by 17 meV per atom on average, and by 48 in Cu–Au."}, "notes": ["Neither end member was found to have moments, and the cell was calculated without spin.", "The distances are means over each shared site's 6 nearest atoms.", "The formation energy is relative to hcp Sc (ferromagnetic in r²SCAN, unlike the real metal; the moments lower that metal by about 40 meV per Sc atom), black P (measured enthalpies usually start from red P or else from white P, which lies higher) and orthorhombic S₈."], "values": {"mixing_energy_meV_per_atom": -40.3, "interaction_parameter_eV_per_shared_site": -0.412, "formation_energy_eV_per_atom": -2.037, "density_g_per_cm3": 3.54, "volume_Å3_per_atom": 18.0, "volume_above_vegards_law_percent": 0.2, "mean_nearest_neighbour_distances_Å": {"Sc–S": 2.63, "Sc–P": 2.59}}, "structure": {"cell": {"a": 5.241}, "sites": [["Sc", "4a", 0, 0, 0], [{"S": 0.733, "P": 0.267}, "4b", 0.5, 0.5, 0.5]], "relaxed_in": "r²SCAN", "starting_structure": "one between the relaxed ScS and ScP, both begun in the structure of ScS, which is a calculated one from the Materials Project"}, "ground_state": {"method": "r²SCAN", "program": "dft", "energy_above_hull_meV_per_atom": 7}, "notes_on_the_results": {"notes": ["Among measured and predicted phases the hull is of Sc3PS2 (Immm) and ScS (P6_3/mmc), and lies 47 meV per atom below the end members in this structure, from which the mixing energy is taken.", "The mixing energy takes the end members on the cell's own k-points, and would be −40.5 meV per atom with them on their usual meshes. In our tests on small cells of metals, the k-points left errors of up to 4 meV per atom in the mixing energy.", "The structure is the supercell's average, in ScS's symmetry, and the atoms lie up to 0.07 Å from its sites. A learned potential took the relaxation's first steps, and DFT finished it."]}, "run_times": {"this_property": ["r²SCAN single point, 4 runs (2 atoms): from 3 s (12×12×12 k-mesh, spin-polarised, light settings) to 4 s (6×6×6 k-mesh, spin-polarised) on 4 vCPUs (AMD EPYC), summing to 13 s.", "r²SCAN relaxation, 2 runs (2 atoms, 4 steps): 4 s (14×14×14 k-mesh) and 5 s (18×18×18 k-mesh) on 4 vCPUs (AMD EPYC).", "r²SCAN single point with band energies (2 atoms, 11×11×11 k-mesh, bands at 199 k-points): 4 s on 4 vCPUs (AMD EPYC).", "The learned potential PET-MAD, first guess at the structure, which DFT may not use (2 atoms): 11 s on 4 vCPUs (Intel Xeon).", "r²SCAN single point, 6 runs (2 atoms): from 4 s (6×6×6 k-mesh, spin-polarised) to 14 s (2,880 k-points) on 4 vCPUs, summing to 47 s.", "r²SCAN single point (60 atoms, 96 k-points): 2.4 min on 16 vCPUs (Intel Xeon).", "r²SCAN relaxation, 2 runs (2 atoms, 4 steps): 8 s (13×13×13 k-mesh) and 9 s (18×18×18 k-mesh) on 4 vCPUs (Intel Xeon).", "r²SCAN relaxation (60 atoms, 48 k-points, 4 steps): 3.6 min on 16 vCPUs (Intel Xeon).", "r²SCAN single point with band energies (2 atoms, 11×11×11 k-mesh, bands at 182 k-points): 5 s on 4 vCPUs (Intel Xeon).", "The learned potential PET-MAD, relaxations of the shaken end members, with the choice of their supercell (60 atoms): 23 s on 4 vCPUs (Intel Xeon).", "icet and the learned potential PET-MAD, search for a special quasirandom structure, and its relaxation to start DFT from (60 atoms): 23 s on 4 vCPUs (Intel Xeon).", "Together these used 1.8 vCPU-hours.", "Its runs, timed or not, include those on its pure end members."]}}